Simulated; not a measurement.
{"formula": "LiSmP4O12", "space_group": "C2/c", "property": "band gap", "method": {"name": "HSE06, without phonons or spin–orbit coupling", "program": "our DFT code"}, "notes": ["HSE06's band edges were sought on its k-mesh, at points where the ground state's bands lie at or near their edges, and where its own levels pointed to a narrower gap. So a place that symmetry doesn't fix is usually taken from those bands, and is only rough.", "Real 4f levels can lie within the gap, and absorb light below it.", "Coordinates of k are in the reciprocal axes of the conventional cell.", "The remaining notes are on the crystal's structure and ground state.", "Sm is calculated as trivalent, with its 4f electrons held in the core, so their moment and levels are left out. Its PAW file is pslibrary's, regenerated with an added f projector that was set by agreement with VASP.", "Sm's empty 4f level may really lie below the conduction band, and narrow the gap."], "structure": {"cell": {"a": 16.391, "b": 7.043, "c": 9.709, "beta": 126.25}, "sites": [["Li", "4e", 0, 0.2042, 0.25], ["Sm", "4e", 0, 0.7017, 0.25], ["P", "8f", 0.1379, 0.0554, 0.1624], ["P", "8f", 0.1476, 0.3455, 0.5967], ["O", "8f", 0.065, 0.0047, 0.2022], ["O", "8f", 0.0724, 0.408, 0.4164], ["O", "8f", 0.1138, 0.2193, 0.0475], ["O", "8f", 0.1294, 0.3858, 0.7266], ["O", "8f", 0.1585, 0.1208, 0.5844], ["O", "8f", 0.2442, 0.083, 0.3443]], "relaxed_in": "r²SCAN", "starting_structure": "a measured one from the Crystallography Open Database"}, "values": {"band_gap_eV": 8.12, "gap_type": "indirect, but nearly direct", "valence_top_at": "near k = (0, 0.23, 0)", "conduction_bottom_at": "Γ", "least_direct_gap_eV": 8.14, "least_direct_gap_at": "Γ"}, "ground_state": {"method": "r²SCAN", "program": "our DFT code", "energy_above_hull_meV_per_atom": 0, "band_gap_eV": 6.94, "magnetic_order_without_4f_moments": "none"}, "notes_on_the_results": {"notes": ["At their nearest, the two edges' k-points lie 0.21 Å⁻¹ apart."], "on_the_method": {"known_error": "In our tests on 19 crystals other than halides to which it gave over 6 eV, HSE06 missed the measured gap, mostly an edge of absorption, by 0.65 eV on average, and was usually too narrow."}}, "run_times": {"this_property": ["Our DFT code, HSE06 single point with band energies (36 atoms, 16 k-points, bands at 4 k-points): 3.4 min on 16 vCPUs (AMD EPYC)."]}}